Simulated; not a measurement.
{"formula": "Mn2VO3(PO4)", "space_group": "Cm", "property": "phonon spectrum", "method": {"name": "harmonic phonons by finite displacements in r²SCAN+U", "program": "The DFT code for the forces and phonopy 4.13 for the dynamical matrices, with our own scripts for the force constants, their interpolation and the sums", "known_error": "In our tests of r²SCAN on magnetic insulators, mostly with a U, the highest optical frequency at Γ, without any longitudinal shift, was typically 1% from the measured one and at worst 35% (17 crystals), and the entropy, which lacks the spins' part, up to 22% too low (4). Those tests had phonopy's usual interpolation, and not this one, which hasn't been tested against measurement. It's least sure for the softest sound waves, which it can make too stiff or too soft, and so for the displacements, above all in layers, chains or molecules."}, "notes": ["The force constants are from frozen waves at 9 distinct wavevectors, on a superlattice that is at least 10 Å across.", "The LO–TO splitting is from Born charges and ε∞ found by perturbation theory with PBEsol+U, on the crystal as relaxed in PBEsol+U, with a U of 3.9 eV on Mn and 2.4 eV on V, so the longitudinal modes and the highest frequency are less sure than the rest.", "The optical frequencies at Γ are without the shift of the longitudinal modes.", "The sums over the modes are given whether or not the crystal survives to each temperature, and leave out anharmonicity, thermal expansion and the spins' part.", "An instability between the calculated wavevectors could be missed, as could a weak one to a uniform strain.", "The Debye temperature is that of a Debye spectrum with the same mean frequency, and can lie far from the usual one, which rests on the sound waves.", "Wavevectors q are in the reciprocal axes of the conventional cell. After ≡ comes the shortest equivalent one.", "The remaining notes are on the crystal's structure and ground state.", "In our tests on oxides of divalent Mn or Ni, the gap in r²SCAN with a U was mostly too narrow, by up to 1.8 eV.", "r²SCAN+U can choose the wrong magnetic order, or give one to a crystal that really has none."], "values": {"has_imaginary_modes": false, "highest_frequency_cm-1": 1113, "optical_frequencies_at_gamma_cm-1": [117, 133, 155, 156, 163, 183, 189, 192, 225, 260, 281, 307, 311, 313, 360, 370, 391, 395, 438, 464, 526, 543, 634, 790, 821, 823, 944, 1010, 1030, 1038], "highest_longitudinal_frequency_at_gamma_cm-1": 1113, "frequencies_at_zone_boundary_cm-1": {"q = (1/2, 1/2, 0)": [69, 81, 96, 122, 129, 136, 159, 162, 176, 205, 218, 225, 246, 255, 301, 311, 339, 360, 376, 401, 424, 448, 461, 526, 550, 634, 798, 824, 858, 967, 1017, 1038, 1085], "q = (1, 0, 1/2) ≡ (0, 1, 1/2)": [72, 91, 117, 122, 125, 146, 152, 153, 175, 191, 194, 232, 265, 282, 295, 302, 326, 350, 379, 398, 421, 425, 433, 539, 542, 643, 795, 846, 846, 953, 1015, 1042, 1056], "q = (1/2, 1/2, 1/2)": [76, 86, 109, 117, 135, 142, 160, 174, 177, 193, 211, 236, 250, 261, 282, 297, 343, 356, 391, 392, 406, 441, 469, 534, 547, 634, 797, 830, 856, 966, 1037, 1042, 1051], "q = (0, 0, 1/2)": [96, 113, 117, 125, 134, 146, 166, 178, 189, 216, 216, 230, 239, 244, 257, 302, 330, 346, 396, 400, 413, 429, 444, 537, 542, 638, 810, 821, 861, 942, 1014, 1034, 1092], "q = (1, 0, 0) ≡ (0, 1, 0)": [107, 112, 125, 130, 141, 152, 158, 175, 192, 196, 216, 230, 236, 259, 275, 309, 330, 352, 363, 401, 408, 439, 440, 525, 549, 640, 812, 826, 842, 952, 1014, 1035, 1071]}, "dispersion_cm-1": {"(ζ, 0, 0)": {"ζ = 0": [0, 0, 0, 117, 133, 155, 159, 168, 189, 192, 193, 225, 260, 281, 311, 312, 352, 364, 370, 391, 413, 464, 472, 530, 543, 641, 798, 821, 845, 973, 1026, 1038, 1088], "ζ = 1/2*": [77, 83, 104, 107, 135, 135, 160, 170, 171, 196, 197, 225, 251, 267, 306, 316, 340, 352, 375, 406, 424, 446, 463, 527, 549, 638, 802, 831, 839, 969, 1016, 1055, 1074], "ζ = 1": [107, 112, 125, 130, 141, 152, 158, 175, 192, 196, 216, 230, 236, 259, 275, 309, 330, 352, 363, 401, 408, 439, 440, 525, 549, 640, 812, 826, 842, 952, 1014, 1035, 1071]}, "(0, ζ, 0)": {"ζ = 0": [0, 0, 0, 121, 141, 156, 156, 163, 183, 189, 196, 225, 281, 288, 307, 313, 317, 360, 371, 395, 395, 438, 464, 526, 550, 634, 790, 823, 886, 944, 1010, 1030, 1084], "ζ = 1/2*": [62, 78, 102, 133, 146, 151, 157, 162, 176, 203, 213, 219, 251, 273, 301, 310, 325, 359, 372, 382, 406, 440, 454, 526, 550, 638, 798, 825, 867, 949, 1012, 1033, 1079], "ζ = 1": [107, 112, 125, 130, 141, 152, 158, 175, 192, 196, 216, 230, 236, 259, 275, 309, 330, 352, 363, 401, 408, 439, 440, 525, 549, 640, 812, 826, 842, 952, 1014, 1035, 1071]}, "(0, 0, ζ)": {"ζ = 0": [0, 0, 0, 117, 133, 155, 156, 165, 189, 190, 192, 260, 268, 299, 308, 311, 313, 360, 370, 391, 395, 438, 464, 529, 543, 634, 792, 821, 882, 946, 1015, 1038, 1090], "ζ = 1/4": [64, 71, 110, 113, 132, 148, 160, 165, 186, 200, 207, 241, 248, 280, 292, 305, 324, 352, 382, 397, 404, 433, 455, 533, 543, 636, 800, 821, 872, 945, 1015, 1036, 1092], "ζ = 1/2": [96, 113, 117, 125, 134, 146, 166, 178, 189, 216, 216, 230, 239, 244, 257, 302, 330, 346, 396, 400, 413, 429, 444, 537, 542, 638, 810, 821, 861, 942, 1014, 1034, 1092]}}, "density_of_states": {"bin_width_cm-1": 100, "percent_of_modes": [6, 24, 16, 13, 10, 6, 3, 2, 7, 3, 9, 0]}, "mean_frequency_cm-1": 424, "mean_frequency_by_element_cm-1": {"Mn": 185, "V": 403, "P": 629, "O": 465}, "debye_temperature_of_the_mean_frequency_K": 813, "widest_gap_cm-1": 147, "branch_groups": [{"branches": 23, "range_cm-1": [0, 477], "kinetic_energy_percent": {"O": 61, "Mn": 26}}, {"branches": 2, "range_cm-1": [525, 551], "kinetic_energy_percent": {"O": 74, "P": 25}}, {"branches": 1, "range_cm-1": [630, 643], "kinetic_energy_percent": {"O": 51, "P": 41}}, {"branches": 1, "range_cm-1": [790, 813], "kinetic_energy_percent": {"O": 91}}, {"branches": 2, "range_cm-1": [821, 886], "kinetic_energy_percent": {"O": 67, "V": 31}}, {"branches": 1, "range_cm-1": [942, 977], "kinetic_energy_percent": {"O": 77, "P": 22}}, {"branches": 3, "range_cm-1": [1010, 1113], "kinetic_energy_percent": {"O": 69, "P": 30}}], "zero_point_energy_meV_per_atom": 78.8, "vibrational_free_energy_meV_per_atom": {"50 K": 79, "100 K": 77, "200 K": 68, "298 K": 52, "600 K": -30, "1000 K": -192}, "vibrational_entropy_J_per_K_mol_atoms": {"50 K": 1.2, "100 K": 4.7, "200 K": 12.3, "298 K": 18.6, "600 K": 32.8, "1000 K": 44.6}, "isochoric_heat_capacity_J_per_K_mol_atoms": {"50 K": 2.8, "100 K": 7.8, "200 K": 14.1, "298 K": 17.7, "600 K": 22.2, "1000 K": 23.9}, "isochoric_specific_heat_at_298_K_J_per_g_K": 0.64, "mean_on_site_force_constant_N_per_m": {"Mn": 134, "V": 730, "P": 949, "O": 288}, "rms_displacement_along_one_axis_at_298_K_Å": {"Mn": 0.086, "V": 0.077, "P": 0.076, "O": 0.102}, "rms_displacement_along_one_axis_at_0_K_Å": {"Mn": 0.045, "V": 0.039, "P": 0.041, "O": 0.061}, "rms_displacement_by_axis_at_298_K_Å": {"Mn": {"a": 0.086, "b": 0.08, "c": 0.092}, "V": {"a": 0.089, "b": 0.074, "c": 0.066}, "P": {"a": 0.078, "b": 0.079, "c": 0.073}, "O": {"a": 0.101, "b": 0.105, "c": 0.1}}}, "structure": {"cell": {"a": 6.581, "b": 8.641, "c": 4.781, "beta": 102.82}, "sites": [["Mn", "4b", 0, 0.1919, 0], ["V", "2a", 0.2712, 0, 0.5934], ["P", "2a", 0.7306, 0, 0.4071], ["O", "2a", 0.1245, 0, 0.2522], ["O", "2a", 0.5298, 0, 0.5276], ["O", "2a", 0.9106, 0, 0.6767], ["O", "4b", 0.2325, 0.3537, 0.2259], ["O", "4b", 0.2649, 0.1647, 0.7868]], "relaxed_in": "r²SCAN+U (U = 1.7 eV on Mn and 1 eV on V)", "starting_structure": "a calculated one from the Materials Project"}, "ground_state": {"method": "r²SCAN+U", "program": "dft", "energy_above_hull_meV_per_atom": 0, "magnetic_order": "ferromagnetic"}, "notes_on_the_results": {"notes": ["For the interpolation, each force constant, apart from the dipoles' part, which is summed by Ewald's method, is shared among its pair's periodic images, with weights that fall as the seventh power of their distance, and the shares are then adjusted to meet Born and Huang's conditions of rotational invariance and zero stress. That leaves the modes at the superlattice's own wavevectors as they were calculated.", "The zone's boundary is listed only where a wave doubles the cell. The softest mode there has 36% of its kinetic energy on O, 30% on Mn and 26% on V. O moves furthest.", "The forces are those of its calculated ferromagnetic order at 0 K.", "The dispersion's lines are in the reciprocal axes of the conventional cell, and run from Γ up to the wave that doubles the primitive cell. A point with * is interpolated, which is least sure for the lowest branches, and can make a real mode imaginary, or an imaginary one real. At ζ = 0 the longitudinal modes have their shift for that direction."]}, "run_times": {"this_property": ["r²SCAN+U single point (11 atoms, 192 k-points, spin-polarised): 63 s on 4 vCPUs (Intel Xeon).", "r²SCAN+U single point, 232 runs (spin-polarised): from 12 s (11 atoms, 192 k-points) to 4.7 min (44 atoms, 48 k-points) on 16 vCPUs, summing to 3.8 h.", "PBEsol+U single point, 2 runs (11 atoms, spin-polarised): 13 s (80 k-points) and 28 s (288 k-points) on 4 vCPUs (AMD EPYC).", "PBEsol+U relaxation (11 atoms, 80 k-points, spin-polarised, 7 steps): 33 s on 4 vCPUs (AMD EPYC).", "PBEsol+U single point with band energies, 2 runs (11 atoms, 288 k-points, spin-polarised): 18 s (bands at 146 k-points) and 18 s (bands at 31 k-points) on 16 vCPUs (AMD EPYC).", "PBEsol+U single point with band energies (11 atoms, 288 k-points, bands at 10 k-points, spin-polarised): 28 s on 4 vCPUs (AMD EPYC).", "PBEsol+U DFPT permittivity and Born charges with their ground state (11 atoms, 120 k-points, further k-points of its own for the field's response, spin-polarised): 34 s on 16 vCPUs (AMD EPYC).", "phonopy, phonon spectrum and thermal properties from given force constants (11 atoms): 3 s on 4 vCPUs (AMD EPYC).", "phonopy, phonon spectrum and thermal properties from given force constants (11 atoms): 23 s on 1 vCPU (Intel Xeon).", "phonopy, phonon density of states from given force constants (11 atoms): 9 s on 1 vCPU (Intel Xeon).", "phonopy, phonon dispersion from given force constants (11 atoms): 1 s on 1 vCPU (Intel Xeon).", "Together these used 61 vCPU-hours."]}}